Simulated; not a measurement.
{"material": "amorphous SiO₂/largely crystalline HfO₂ with an oxide layer of 75% Gd and 25% Li", "family": "dipole layers between amorphous silica and largely crystalline hafnia", "design": {"dopant": "Gd", "codopant": "Li", "share": 25}, "added_cations_1e14_per_cm2": {"Gd": 5.44, "Li": 1.81}, "method": "Learned potentials made this structure. NEP89 quenched the two films, and PET-MAD relaxed them, and then, with every mass set to 25 u, melted the middle of the stack at 5000 K, held it at 3200 K for 4.5 ps, cooled it to 1400 K in 9 ps and then to 100 K, and relaxed it. r²SCAN in VASP at 420 eV (PAW, Γ point, dipole correction) then relaxed it for up to 12 steps, towards 0.12 eV/Å. Atoms tagged 0 stayed where the potentials put them, and those tagged 2 moved as one body. A threshold shift is the vacuum step of a blank, which is the same stack with a layer of HfO₂, less this stack's. The learned potential is poor for open 4f shells, so it melted Y in place of Gd, and only the DFT relaxation tells the two apart. There Gd is trivalent, with its 4f electrons held in the core, so their levels are left out of the gap. Our DFT code has no PAW file of Eu, Gd or Yb with 4f in the core, so VASP calculated these cells. The undoped ones are our DFT code's.", "check_against_measurements": "This method missed its check: for six elements, differences between mean shifts were 0.32 V off, where 0.25 was allowed and predicting no change gives 0.44. That supports a large change's direction, and not its size. The other quantities are unchecked. Measured with Gd alone, in other stacks: about −0.35 V from a cap of unknown dose, though +0.11 V without the gate's silicon overlayer (Caraveo-Frescas et al., Applied Physics Letters, 2012). No measured shift was compared for Li.", "limits": "There is no silicon channel, gate metal or fixed charge, and the layer was put at the interface by hand. The potentials have no explicit long-range electrostatics. PET-MAD's energies favour large dipoles more than r²SCAN's do, so it probably exaggerates differences between layers. The slab's free faces can set its gap. The melt's height is fixed by an assumed volume for each oxide, which the added thickness mostly repeats.", "note": "This is one small glass. Its step scatters from glass to glass by 0.6 to 1.2 V, depending on the layer, so only the mean of many is a prediction. A state's shares are of its weight inside VASP's PAW spheres, and another division would give other shares.", "zero_of_the_shifts": "The blank only adds HfO₂ to HfO₂, which should shift nothing, yet its vacuum step lies 0.26 ± 0.05 V from that of the stack with no layer, for an unknown cause. So the zero of these shifts is unsure by about that much, and those from the blank were mostly more negative than the measured ones.", "threshold_shift_of_all_cells_V": {"mean": -0.629, "standard_error": 0.085, "cells": 126, "mean_from_the_stack_with_no_layer": -0.366}, "r2SCAN": {"vacuum_step_hafnia_less_silica_eV": -2.605, "slab_gap_eV": 2.036, "highest_filled_state_shares": {"O": 0.97, "Si": 0.01, "Hf": 0.0, "Li": 0.01, "Gd": 0.0}, "lowest_empty_state_shares": {"O": 0.14, "Si": 0.0, "Hf": 0.86, "Li": 0.0, "Gd": 0.0}, "threshold_shift_V": 1.209, "largest_force_left_eV_per_angstrom": 0.375, "dopants": {"Gd": {"effective_coordination_number": 5.44, "oxygen_bond_angstrom": 2.287, "share_of_its_oxygens_on_Si": 0.5, "share_of_its_oxygens_on_Hf": 0.62}, "Li": {"effective_coordination_number": 2.19, "oxygen_bond_angstrom": 1.901, "share_of_its_oxygens_on_Si": 1.0, "share_of_its_oxygens_on_Hf": 0.17}}, "Si_O_Si_bridges": 39, "oxygens_on_one_Si": 18, "O_O_bonds": 0}, "structure_from_the_learned_potentials": {"cell_angstrom": [10.5, 10.5, 29.0], "elements": "O O Si O Si O O O O O Si Si O O O O O O O Si O O Si O O O O O Si O O O O Si O Si O Si O O Si O O O Si O O O Si O Si Si Si Si Si O O O O O O O O O Si Si Si Si O Si O Si O O O Hf O O O O O O O Hf Hf O O O O O Hf Hf O O O O O O Hf Hf O O Hf O Hf O O Hf Hf O Hf Hf O O Hf O Hf O O Hf O O O O O O Hf O Hf O O Hf O O O Hf O Hf Hf O O Hf Hf O Li O O Gd O O O O O Gd Gd Gd O O Gd O Gd Li", "tags": "111011001000011111000100110010101011101010011011010000000011000001111111212212121112222111212211112111111221122112221222212122221122111211222112111111111111111111", "positions_angstrom": [[4.065, 3.422, 11.352], [10.102, 4.441, 9.614], [1.306, 0.789, 9.538], [2.556, 7.418, 8.934], [2.501, 3.41, 10.968], [10.306, 1.452, 9.46], [2.048, 0.667, 8.107], [3.734, 3.728, 6.173], [1.36, 9.72, 10.018], [0.396, 8.59, 7.889], [4.088, 7.032, 8.583], [5.14, 9.681, 7.054], [4.251, 5.845, 7.496], [0.539, 4.567, 16.965], [5.467, 0.075, 12.696], [4.132, 8.417, 12.038], [0.327, 7.346, 10.228], [0.83, 6.357, 12.531], [7.866, 5.01, 7.784], [4.957, 4.532, 6.858], [5.914, 10.472, 8.256], [8.354, 10.38, 9.287], [1.022, 4.642, 8.747], [4.654, 8.32, 7.793], [8.09, 1.647, 11.082], [6.354, 9.165, 10.526], [7.579, 8.41, 8.085], [7.849, 2.363, 8.523], [8.838, 1.191, 15.117], [9.134, 9.117, 6.012], [9.076, 1.634, 13.562], [1.551, 3.405, 7.835], [7.396, 4.362, 10.141], [1.189, 8.236, 9.237], [2.058, 8.988, 15.061], [10.134, 7.226, 11.694], [4.751, 7.895, 14.753], [7.139, 3.821, 8.603], [6.029, 5.651, 13.825], [9.204, 5.132, 5.641], [1.155, 4.955, 13.311], [6.347, 9.361, 5.979], [3.873, 10.435, 6.381], [2.16, 4.621, 9.906], [5.585, 9.105, 11.982], [7.524, 7.031, 5.898], [8.9, 6.212, 11.332], [7.854, 2.338, 15.842], [2.306, 0.413, 6.523], [2.112, 1.875, 10.487], [7.704, 5.474, 6.236], [7.001, 9.549, 9.079], [0.225, 5.644, 6.029], [2.143, 3.384, 6.293], [7.676, 8.526, 6.459], [5.615, 3.677, 8.074], [6.231, 4.824, 5.829], [2.024, 1.841, 5.79], [4.867, 6.548, 9.863], [8.082, 10.285, 15.183], [0.423, 7.21, 5.573], [0.58, 5.734, 7.622], [1.295, 9.807, 5.857], [1.266, 4.502, 5.464], [0.193, 8.676, 6.297], [6.148, 7.181, 14.205], [8.917, 4.733, 10.71], [8.687, 1.401, 9.583], [9.134, 3.766, 11.996], [8.249, 2.49, 12.456], [6.834, 2.918, 13.143], [2.64, 9.407, 16.459], [9.375, 6.882, 21.701], [10.278, 1.625, 15.863], [7.626, 9.635, 23.475], [5.878, 8.346, 23.095], [4.039, 0.235, 19.577], [2.38, 4.362, 21.512], [8.987, 5.711, 18.666], [4.129, 1.952, 23.534], [6.294, 5.747, 18.626], [2.601, 5.469, 17.946], [4.071, 2.868, 19.55], [9.382, 3.104, 23.099], [0.627, 0.518, 22.001], [5.883, 4.354, 21.515], [0.631, 1.952, 23.528], [3.971, 10.381, 16.454], [0.686, 8.163, 19.521], [5.868, 2.728, 17.777], [9.376, 8.347, 23.094], [9.401, 9.233, 19.292], [4.123, 9.637, 23.469], [7.627, 7.195, 23.522], [7.184, 7.534, 15.459], [0.696, 0.227, 19.802], [4.133, 5.412, 19.883], [7.632, 8.219, 19.46], [7.627, 5.763, 21.995], [7.645, 1.611, 18.275], [7.52, 0.349, 19.901], [9.329, 2.796, 17.899], [5.934, 9.292, 19.354], [0.77, 2.825, 19.483], [2.356, 9.262, 19.415], [4.124, 7.197, 23.521], [4.127, 4.392, 23.467], [2.398, 4.061, 19.4], [0.514, 1.424, 17.98], [0.623, 9.638, 23.466], [4.126, 5.766, 21.995], [7.687, 6.849, 17.45], [7.62, 3.183, 19.694], [7.631, 1.95, 23.536], [4.128, 0.518, 22.007], [0.629, 4.393, 23.463], [4.363, 6.599, 18.127], [5.881, 9.605, 21.517], [2.378, 6.885, 21.697], [5.882, 3.101, 23.102], [2.38, 1.633, 21.713], [6.141, 0.204, 17.774], [5.877, 6.879, 21.705], [0.001, 4.404, 14.291], [2.375, 9.608, 21.511], [9.38, 4.358, 21.512], [2.38, 3.104, 23.097], [5.88, 1.63, 21.72], [4.253, 1.44, 17.963], [9.263, 0.286, 18.009], [9.378, 1.633, 21.715], [7.629, 0.516, 22.008], [0.737, 5.362, 19.891], [9.365, 8.013, 17.558], [4.722, 5.288, 16.547], [2.376, 8.349, 23.091], [4.175, 8.176, 19.627], [5.763, 4.02, 19.444], [0.626, 5.768, 21.99], [7.632, 4.391, 23.47], [9.371, 9.608, 21.515], [9.579, 4.058, 19.471], [9.573, 3.825, 15.94], [0.628, 7.197, 23.517], [5.259, 5.112, 10.826], [8.073, 5.117, 16.247], [2.506, 2.465, 17.526], [2.887, 4.237, 15.978], [6.625, 8.244, 13.012], [4.367, 2.922, 14.886], [1.736, 10.272, 17.566], [1.645, 3.755, 12.329], [2.409, 5.492, 14.237], [6.222, 4.075, 15.306], [4.859, 2.111, 12.89], [0.552, 6.575, 17.975], [9.808, 8.498, 12.515], [5.839, 8.082, 17.592], [6.055, 9.511, 15.803], [2.78, 8.085, 17.486], [2.857, 7.68, 13.535], [8.458, 9.106, 13.496]]}, "structure_after_r2SCAN": {"cell_angstrom": [10.5, 10.5, 29.0], "elements": "O O Si O Si O O O O O Si Si O O O O O O O Si O O Si O O O O O Si O O O O Si O Si O Si O O Si O O O Si O O O Si O Si Si Si Si Si O O O O O O O O O Si Si Si Si O Si O Si O O O Hf O O O O O O O Hf Hf O O O O O Hf Hf O O O O O O Hf Hf O O Hf O Hf O O Hf Hf O Hf Hf O O Hf O Hf O O Hf O O O O O O Hf O Hf O O Hf O O O Hf O Hf Hf O O Hf Hf O Li O O Gd O O O O O Gd Gd Gd O O Gd O Gd Li", "tags": "111011001000011111000100110010101011101010011011010000000011000001111111212212121112222111212211112111111221122112221222212122221122111211222112111111111111111111", "positions_angstrom": [[4.294, 3.304, 11.114], [10.113, 4.453, 9.62], [1.332, 0.759, 9.532], [2.556, 7.418, 8.934], [2.708, 3.312, 10.824], [10.345, 1.449, 9.461], [2.048, 0.667, 8.107], [3.734, 3.728, 6.173], [1.37, 9.7, 10.036], [0.396, 8.59, 7.889], [4.088, 7.032, 8.583], [5.14, 9.681, 7.054], [4.251, 5.845, 7.496], [0.696, 4.388, 16.936], [5.807, -0.115, 13.03], [4.186, 8.683, 11.921], [0.262, 7.372, 10.188], [1.024, 6.024, 12.179], [7.866, 5.01, 7.784], [4.957, 4.532, 6.858], [5.914, 10.472, 8.256], [8.384, 10.37, 9.187], [1.022, 4.642, 8.747], [4.654, 8.32, 7.793], [8.127, 1.585, 11.015], [6.44, 9.288, 10.56], [7.579, 8.41, 8.085], [7.849, 2.363, 8.523], [9.22, 0.978, 14.922], [9.134, 9.117, 6.012], [9.347, 1.567, 13.407], [1.551, 3.405, 7.835], [7.409, 4.363, 10.147], [1.189, 8.236, 9.237], [2.204, 9.026, 14.782], [10.286, 7.049, 11.695], [4.871, 7.676, 14.528], [7.139, 3.821, 8.603], [6.182, 5.409, 13.623], [9.204, 5.132, 5.641], [1.468, 4.803, 13.126], [6.347, 9.361, 5.979], [3.873, 10.435, 6.381], [2.194, 4.566, 9.893], [5.739, 9.065, 12.004], [7.524, 7.031, 5.898], [8.941, 6.174, 11.401], [8.199, 2.08, 15.703], [2.306, 0.413, 6.523], [2.228, 1.795, 10.427], [7.704, 5.474, 6.236], [7.001, 9.549, 9.079], [0.225, 5.644, 6.029], [2.143, 3.384, 6.293], [7.676, 8.526, 6.459], [5.615, 3.677, 8.074], [6.231, 4.824, 5.829], [2.024, 1.841, 5.79], [4.862, 6.576, 9.883], [8.483, 10.066, 14.966], [0.423, 7.21, 5.573], [0.58, 5.734, 7.622], [1.295, 9.807, 5.857], [1.266, 4.502, 5.464], [0.193, 8.676, 6.297], [6.255, 6.942, 13.995], [8.931, 4.717, 10.716], [8.725, 1.375, 9.512], [9.197, 3.718, 11.974], [8.396, 2.377, 12.382], [6.985, 2.707, 13.115], [2.919, 9.374, 16.135], [9.721, 6.808, 21.294], [10.656, 1.482, 15.61], [7.972, 9.561, 23.067], [6.224, 8.272, 22.687], [4.381, 0.164, 19.181], [2.726, 4.288, 21.104], [9.261, 5.738, 18.414], [4.475, 1.878, 23.126], [6.596, 5.723, 18.293], [2.888, 5.427, 17.562], [4.401, 2.814, 19.149], [9.728, 3.03, 22.692], [0.973, 0.444, 21.593], [6.229, 4.28, 21.107], [0.977, 1.878, 23.12], [4.247, 10.334, 16.086], [0.997, 8.125, 19.145], [6.191, 2.667, 17.399], [9.722, 8.273, 22.686], [9.692, 9.146, 18.914], [4.469, 9.562, 23.061], [7.973, 7.121, 23.114], [7.417, 7.358, 15.134], [1.044, 0.166, 19.467], [4.44, 5.341, 19.49], [7.922, 8.155, 19.046], [7.973, 5.689, 21.587], [7.959, 1.527, 17.918], [7.828, 0.251, 19.517], [9.663, 2.634, 17.638], [6.219, 9.237, 18.934], [1.096, 2.769, 19.221], [2.688, 9.185, 19.054], [4.47, 7.123, 23.113], [4.473, 4.318, 23.059], [2.703, 3.993, 19.016], [0.863, 1.351, 17.733], [0.969, 9.564, 23.058], [4.472, 5.692, 21.587], [7.972, 6.802, 17.154], [7.933, 3.153, 19.283], [7.977, 1.876, 23.128], [4.474, 0.444, 21.599], [0.975, 4.319, 23.055], [4.658, 6.547, 17.757], [6.227, 9.531, 21.109], [2.724, 6.811, 21.289], [6.228, 3.027, 22.694], [2.726, 1.559, 21.305], [6.429, 0.154, 17.379], [6.223, 6.805, 21.297], [0.426, 4.268, 14.221], [2.721, 9.534, 21.103], [9.726, 4.284, 21.104], [2.726, 3.03, 22.69], [6.226, 1.555, 21.312], [4.572, 1.393, 17.576], [9.598, 0.2, 17.69], [9.724, 1.559, 21.308], [7.975, 0.442, 21.6], [1.082, 5.325, 19.52], [9.642, 7.968, 17.161], [5.027, 5.13, 16.311], [2.722, 8.275, 22.683], [4.485, 8.105, 19.272], [6.082, 3.969, 19.036], [0.972, 5.694, 21.582], [7.978, 4.317, 23.062], [9.717, 9.534, 21.107], [9.931, 4.038, 19.057], [9.866, 3.637, 15.742], [0.974, 7.123, 23.109], [5.382, 5.089, 10.732], [8.408, 4.95, 16.016], [2.779, 2.397, 17.236], [3.147, 4.148, 15.659], [6.724, 7.981, 12.791], [4.6, 2.692, 14.77], [2.067, 10.222, 17.277], [2.003, 3.528, 12.3], [2.7, 5.498, 13.964], [6.527, 3.868, 15.148], [4.986, 1.944, 12.751], [0.859, 6.554, 17.583], [10.26, 8.16, 12.804], [6.111, 8.023, 17.226], [6.285, 9.49, 15.283], [3.088, 8.037, 17.134], [2.845, 7.709, 13.219], [8.876, 8.469, 13.919]]}, "run_times": ["melt and quench of 2 cells with the learned potential PET-MAD, 64 runs (162 atoms): 2,185 to 7,418 s each on 4 vCPUs (AMD EPYC, Intel Xeon).", "r²SCAN relaxation in VASP, 126 runs (162 atoms): 1,263 to 5,955 s each on 16 vCPUs (AMD EPYC, Intel Xeon).", "HSE06 single point in VASP, 4 runs (162 atoms): 1,555 to 2,656 s each on 16 vCPUs (AMD EPYC)."]}